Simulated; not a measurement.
{"formula": "CaB12H12", "space_group": "C2/c", "property": "point defect", "of": {"defect": "H vacancy", "site": ["H", "8f", 0.2297, 0.4575, 0.3987]}, "method": {"name": "HSE06 supercell at one k-point, with the atoms held where r²SCAN left them after a search in PBEsol, and corrected for its size", "program": "VASP 6.6.1, with our DFT code for the band gap and the permittivities, and pydefect 0.10.1 for the correction"}, "notes": ["Charges from +3 to −1 were calculated, in a supercell of 150 atoms whose images lie 12.1 Å apart. There, at one mean-value k-point, away from Γ, VASP relaxed ten defect structures with PBEsol, and then, with r²SCAN, the best at each charge that the defect held. A relaxation stops, often at its first step in the second functional, once it is predicted to gain under 4 meV more in the first or 8 meV in the second, and that gain is counted. One that runs out of steps may have up to 50 meV left. The size correction (after Kumagai and Oba) uses a static permittivity of 4.3 to 8.1 by axis. Of three sites it is on the one that is lowest at a charge of +1, by 0.04 and 0.06 eV in PBEsol. Its other charges were started only there, and on another site its levels may differ. Of the six sites that H has, only three were calculated.", "The remaining notes are on the crystal's structure and ground state.", "The gap in r²SCAN is typically 20 to 30% too narrow, by our tests."], "caution": "Some of these results are doubtful; see the notes after them.", "structure": {"cell": {"a": 6.923, "b": 12.484, "c": 10.692, "beta": 90.61}, "sites": [["Ca", "4e", 0, 0.1703, 0.25], ["B", "8f", 0.0371, 0.163, 0.9066], ["B", "8f", 0.083, 0.0486, 0.8133], ["B", "8f", 0.0837, 0.2783, 0.8137], ["B", "8f", 0.1558, 0.2337, 0.6639], ["B", "8f", 0.1586, 0.0917, 0.6622], ["B", "8f", 0.2306, 0.163, 0.7995], ["H", "8f", 0.0679, 0.1628, 0.0167], ["H", "8f", 0.1055, 0.3378, 0.1625], ["H", "8f", 0.1448, 0.3599, 0.8573], ["H", "8f", 0.1481, 0.0309, 0.3612], ["H", "8f", 0.2297, 0.4575, 0.3987], ["H", "8f", 0.2347, 0.2155, 0.3988]], "relaxed_in": "r²SCAN", "starting_structure": "a calculated one from the Materials Project"}, "values": {"host_band_gap_eV": 6.38, "stable_charges": [1, 0, -1], "further_charges_may_be_stable": true, "transition_levels": [{"charges": "+1/0", "above_valence_band_eV": 2.64, "below_conduction_band_eV": 3.74}, {"charges": "0/-1", "above_valence_band_eV": 4.93, "below_conduction_band_eV": 1.45}]}, "ground_state": {"method": "r²SCAN", "program": "our DFT code", "energy_above_hull_meV_per_atom": 0, "magnetic_order": "none"}, "notes_on_the_results": {"notes": ["VASP then ran HSE06 on three of the defect's structures and on the perfect cell, with the atoms held. Those are the states that were stable in r²SCAN or might become so, and the hybrid hasn't tested any other charge. The valence-band top is the perfect cell's highest level, moved by r²SCAN's step from its k-point to the true top, and the gap of 6.4 eV is HSE06's by our DFT code.", "As the Fermi level rises through the gap, the defect's charge seems to go from +1 to 0, then −1. (+1/0) lies 2.64 eV above the valence-band top and 3.74 eV below the conduction-band bottom. (0/−1) lies 4.93 eV above the valence-band top and 1.45 eV below the conduction-band bottom.", "Counting from the valence-band top, the study from r²SCAN's energies, in the same gap, has (+1/0) at 2.61 eV; (0/−1) at 5.01 eV.", "At a charge of +1, its nearest B (at first 1.19 Å away) moves about 0.3 Å outwards. At a charge of 0, with one unpaired electron and 76% of the atoms' spin on one B, its nearest B (at first 1.19 Å away) moves about 0.15 Å outwards. At a charge of −1, its nearest B (at first 1.19 Å away) moves about 0.1 Å outwards.", "The study in r²SCAN has these doubts, which the hybrid hasn't tested. A separate search, for the crystal's doping limits, found this defect lower, with a formation energy at the valence-band top of 6.45 eV at a charge of −1, though perhaps on another site. So a stable charge or a level may be missing or wrong here.", "HSE06 often makes so wide a gap too narrow, by a few tenths of an eV or, in the widest, by over 2 eV, so levels may lie further from one edge or both than is given, and one just inside the true gap may be missed."], "on_the_method": {"known_error": "This sort of defect wasn't checked systematically, but donors' levels deeper than 0.1 eV were 0.3 eV from measured ones on average, and anion vacancies' 0.5 eV."}}, "run_times": {"this_property": ["Our DFT code, r²SCAN single point, 2 runs (50 atoms): 9 s (24 k-points) and 12 s (81 k-points) on 16 vCPUs (AMD EPYC).", "Our DFT code, HSE06 single point with band energies (50 atoms, 18 k-points, bands at 3 k-points): 2.2 min on 16 vCPUs (AMD EPYC).", "Our DFT code, r²SCAN single point with band energies (50 atoms, 48 k-points, bands at 4 k-points): 9 s on 16 vCPUs (AMD EPYC).", "Our DFT code, r²SCAN DFPT Γ-point phonons, permittivity and Born charges with their ground state (50 atoms, 24 k-points, further k-points of its own for the field's response): 82 s on 16 vCPUs (AMD EPYC).", "pydefect, finite-size charge corrections, 11 runs: 2 to 4 s each on 4 vCPUs, summing to 29 s.", "Its runs, timed or not, include those on the perfect crystal, and the semilocal search for the defect's structures."]}}